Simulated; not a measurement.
{"formula": "HfZrTiNi2Pd2As4", "space_group": "Pm", "property": "orbital make-up of the electronic states", "method": {"name": "r²SCAN, with Löwdin's projections of the states", "program": "our DFT code", "known_error": "In our tests on 61 crystals, our DFT code and VASP agreed within 0.05 eV on a centre and 1 point on a share nine times in ten, but another choice of orbitals often changes a share by 10 to 60% of itself, and typically moves a centre by 0.1 eV, or by 0.3 for an early metal's d and 0.7 for a metal's p."}, "notes": ["Our DFT code projects the states on free atoms' orbitals, made orthogonal by Löwdin's method, and our own script averages over energy, so counts and shares are approximate.", "A shell's centre is the mean energy of the middle 80% of its filled states, over all its element's atoms, and its marks are the means around their 10% and 90% points. Its count includes its share of the bonds, so a formally empty shell has one too.", "Energies are from the Fermi level, and states are counted down to −12 eV, or −17 for Hf 5d, Zr 4d, Ti 3d, As 4s and As 4p. A shell may have gaps between its marks, so its centre is a mean and needn't be a level. Weight in a distant band can pull a mark far out, and the centre too.", "Densities of states are of both spins, and are converged to about 5%, except beside narrow peaks and in dips. Those at the Fermi level are averaged over about 0.1 eV, so beside a steep edge they take in its tail.", "The rest of the states lies in shells that aren't named, such as most elements' outer s, or in no orbital, as between the atoms. Most metals' empty p shells aren't projected on, so their neighbours' counts and shares take in part of that weight.", "These states are calculated without spin–orbit coupling, which would split Hf 5d."], "values": {"filled_shells": {"Hf 5d": {"electrons_per_atom": 3.0, "centre_eV": -3.34, "lower_mark_eV": null, "upper_mark_eV": -0.9}, "Zr 4d": {"electrons_per_atom": 3.2, "centre_eV": -3.05, "lower_mark_eV": null, "upper_mark_eV": -0.7}, "Ti 3d": {"electrons_per_atom": 2.9, "centre_eV": -2.35, "lower_mark_eV": -6.3, "upper_mark_eV": -0.6}, "Ni 3d": {"electrons_per_atom": 8.9, "centre_eV": -2.16, "lower_mark_eV": -3.9, "upper_mark_eV": -0.9}, "Pd 4d": {"electrons_per_atom": 9.2, "centre_eV": -3.81, "lower_mark_eV": -5.6, "upper_mark_eV": -1.8}, "As 4s": {"electrons_per_atom": 1.5, "centre_eV": -12.26, "lower_mark_eV": -13.0, "upper_mark_eV": -8.2}, "As 4p": {"electrons_per_atom": 3.8, "centre_eV": -4.36, "lower_mark_eV": -6.5, "upper_mark_eV": -1.4}}, "states_at_the_fermi_level_per_eV_per_atom": 0.16, "mean_states_per_eV_per_atom_in_ranges_from_the_fermi_level": {"−1.5 to 0 eV": 0.62, "−0.3 to 0 eV": 0.13, "0 to 0.3 eV": 0.45, "0 to 1.5 eV": 0.6}, "shares_at_the_fermi_level_percent": {"Ti 3d": 24, "Ni 3d": 21, "As 4p": 16, "Zr 4d": 14, "Hf 5d": 11, "Pd 4d": 9, "As 4s": 1, "the rest": 4}, "states_at_the_fermi_level_per_eV_per_atom_of_its_element": {"Hf 5d": 0.2, "Zr 4d": 0.24, "Ti 3d": 0.43, "Ni 3d": 0.18, "Pd 4d": 0.077, "As 4s": 0.005, "As 4p": 0.072}}, "structure": {"cell": {"a": 6.457, "b": 3.811, "c": 7.468, "beta": 90.85}, "sites": [["Hf", "1a", 0, 0, 0], ["Zr", "1b", 0.4419, 0.5, 0.5039], ["Ti", "1b", 0.9338, 0.5, 0.6275], ["Ni", "1a", 0.1014, 0, 0.3718], ["Ni", "1a", 0.6235, 0, 0.7564], ["Pd", "1b", 0.3186, 0.5, 0.8831], ["Pd", "1b", 0.8348, 0.5, 0.2487], ["As", "1a", 0.2135, 0, 0.6768], ["As", "1a", 0.7295, 0, 0.4505], ["As", "1b", 0.2318, 0.5, 0.2041], ["As", "1b", 0.7121, 0.5, 0.922]], "relaxed_in": "r²SCAN", "starting_structure": "a calculated one from the Open Quantum Materials Database"}, "ground_state": {"method": "r²SCAN", "program": "our DFT code", "energy_above_hull_meV_per_atom": 30, "magnetic_order": "none"}, "notes_on_the_results": {"notes": ["Part of Hf 5d lies far down, among the s bands, which pull its lower mark down to −8.5 eV, so that isn't given as a value.", "Part of Zr 4d lies far down, among the s bands, which pull its lower mark down to −8.1 eV, so that isn't given as a value.", "Within 1.5 eV of the Fermi level the density of states, per eV and atom and averaged over about 0.1 eV, is highest (0.97) at +1.10 eV. It stays above half of that from +0.48 to +1.43 eV. Within 1.5 eV of the Fermi level it is lowest (0.11) at −0.10 eV."]}, "run_times": {"this_property": ["Our DFT code, r²SCAN single point with density of states (11 atoms, 270 k-points, 1,530-point k-mesh for the density of states): 98 s on 16 vCPUs (AMD EPYC)."]}}